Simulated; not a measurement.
{"material": "amorphous Al₂O₃", "defect": "Li in place of Al", "method": "These results are calculated by density functional theory, in the hybrid HSE06 unless a key names another functional. The film is modelled by 6 periodic cells, with no surface, which were chosen from 8 for a low energy and a wide gap. First the learned potential PET-MAD-S 1.6 quenched them from the melt at about 60 K/ps, with springs to keep hot anions from pairing. r²SCAN then aged each by keeping whichever of over 100 local disturbances lowered it, and r²SCAN+rVV10 relaxed it to zero stress. Plain r²SCAN then relaxed its atoms once more. Each site is a random Al atom of a cell. The film only relaxes about the defect, and isn't melted or annealed with it, so an impurity that was there during growth may be bonded otherwise. Our plane-wave PAW DFT code relaxed each charge at fixed volume and spin, first in r²SCAN (500 eV) from distorted starts and from the neighbouring charges' structures, and then in HSE06 (450 eV) from the best of those, at the k-point (¼, ¼, ¼), with Γ too for the band edges. Spin–orbit coupling and zero-point motion are left out. Charged cells have Kumagai and Oba's correction, and vertical levels that of Gake et al., both in our own code, with the film's dielectric constants from perturbation theory in r²SCAN, at Γ in one to three of its cells.", "known_error": "In our tests, mostly on vacancies, H and main-group guests in oxides and nitrides, a site's thermodynamic level in HSE06 moved by 0.05 eV in VASP at the same structures (root mean square), by 0.2 in a cell four times as large, and by 0.2 with 60% more starts, which moved a mean of six sites by 0.1. Most hardly moved, and a few by 1 eV or more. Those starts moved HSE06's vertical levels by 0.4 eV, and formation energies in both HSE06 and r²SCAN by 0.2, apart from two sites in Si₃N₄. Where we compared them, HSE06's gaps of such cells lay from about 1.5 eV under measured ones (SiO₂ and AlN) to about 1 over (Nb₂O₅), so whether a level near an edge is in a real film's gap isn't settled.", "check_against_measurements": "In HSE06, eleven vertical levels in amorphous oxides were 0.9 eV from measured absorption, photoemission and detrapping energies (root mean square), which misses our bar of 0.6, though an absorption also has the attraction that these leave out. The error in a change was 1.2 eV, against 2.1 for predicting none. HSE06's thermodynamic levels in two silicate glasses failed against redox potentials in melts: under 80% of pairs were in order, and changes were worse than predicting none. A melt compensates each charge and these cells don't, and the errors follow the defect's charge, by about 1 eV for each unit.", "definitions": "A level is the Fermi level at which two relaxed charges are equal in energy, whatever barrier lies between them. A vertical level keeps the atoms of its first charge, and has no attraction between electron and hole. Each method's edges are its own highest filled and lowest empty levels of the same cell with nothing added. They can be tail states, and they and the film's own traps can lie on the miscoordinated atoms that a fast quench leaves. U is the level at which a charge gains an electron less that at which it loses one. It is given only at sites where every carrier is on or beside the defect, and the spin on the Li changes in both steps with no bond between anions made or broken, so its mean needn't be the difference of the mean levels. A carrier counts as spread if under about half of it lies in a sphere of 15 atoms' volume. So small a cell can't hold a shallow, hydrogen-like state. A state with no unpaired electron is spin-restricted. Each method has its own state of each charge, which is the lowest that it found, except that one with a spread carrier has to be 0.7 eV lower to count, and one with a carrier trapped elsewhere 0.5 eV. Charges that weren't tried can be lower, as the film itself can trap further carriers. A bond is any contact within 0.45 Å of the covalent radii's sum that no third atom bridges at over 80°. Formation energies have the Fermi level at the method's own valence edge, and exchange atoms with bcc Li and fcc Al. They leave out what the glass itself gained, where undoing the defect shows a gain. If the Li held all the change, its formal valence would be the charge plus 3. An atom's spin or share is that in its Voronoi cell.", "charges_tried": ["0", "−1", "−2"], "site": "5 of 6", "place_angstrom": [3.82, 8.8, 1.04], "bonds_of_the_Al_that_was_there_in_r2scan": "O at 1.77, O at 1.80, O at 1.81, O at 1.85, O at 2.11 Å", "the_host_cells_atoms_by_number_of_bonds_in_r2scan": {"Al": {"4": 24, "5": 18, "6": 2}, "O": {"2": 4, "3": 58, "4": 4}}, "structure_before_relaxing_made_from_the_r2scan_host": {"lattice_angstrom": [[10.76, 0.053, -0.124], [0.053, 10.451, 0.085], [-0.123, 0.085, 10.452]], "positions_angstrom": {"Al1": [5.57, 2.21, 2.63], "Al2": [6.56, 7.58, 10.44], "Al3": [8.26, 2.24, 7.97], "Al4": [1.29, 0.27, 4.81], "Al5": [1.55, 2.89, 6.32], "Al6": [9.18, 9.46, 0.87], "Al7": [4.74, 8.93, 8.48], "Al8": [1.46, 7.59, 5.53], "Al9": [5.71, 5.03, 8.74], "Al10": [4.79, 2.95, 6.31], "Al11": [0.52, 2.79, 3.82], "Al12": [7.01, 4.79, 1.19], "Al13": [9.42, 7.19, 7.05], "Al14": [5.37, 8.27, 4.06], "Al15": [2.75, 3.85, 2.06], "Al16": [10.48, 10.25, 8.64], "Al17": [10.44, 5.08, 5.86], "Al18": [2.83, 6.94, 2.74], "Al19": [4.54, 10.47, 5.92], "Al20": [7.46, 10.22, 8.78], "Al21": [10.41, 4.63, 1.31], "Al22": [8.62, 9.51, 6.16], "Al23": [3.4, 6.16, 10.21], "Al24": [3.14, 4.82, 4.74], "Al25": [3.12, 3.59, 9.37], "Al26": [5.78, 2.25, 10.0], "Al27": [2.93, 1.21, 8.31], "Al28": [8.92, 5.18, 9.27], "Al29": [6.13, 7.31, 6.44], "Al30": [8.54, 0.95, 3.16], "Al31": [6.01, 5.14, 3.85], "Al32": [3.06, 6.56, 7.48], "Al33": [6.32, 10.14, 1.97], "Al34": [1.05, 0.19, 1.58], "Al35": [1.97, 8.87, 8.66], "Al36": [7.49, 4.44, 6.65], "Al37": [0.41, 7.01, 9.93], "Al38": [7.26, 1.35, 5.45], "Al39": [3.32, 0.72, 3.01], "Al40": [8.61, 3.69, 3.66], "Al41": [7.81, 7.52, 2.64], "Al42": [0.09, 2.44, 9.64], "Al43": [0.0, 8.19, 3.4], "O44": [5.49, 1.46, 5.67], "O45": [1.37, 1.04, 3.14], "O46": [6.76, 8.82, 3.2], "O47": [6.01, 1.39, 1.1], "O48": [0.59, 1.65, 5.54], "O49": [2.71, 6.13, 5.79], "O50": [1.42, 7.17, 3.69], "O51": [3.29, 5.27, 3.04], "O52": [8.05, 2.66, 6.27], "O53": [7.42, 4.56, 4.71], "O54": [8.45, 0.11, 4.7], "O55": [7.04, 1.45, 9.08], "O56": [8.14, 3.91, 8.41], "O57": [0.55, 8.76, 9.71], "O58": [2.18, 8.19, 7.05], "O59": [5.66, 6.67, 4.78], "O60": [8.12, 8.06, 0.96], "O61": [2.06, 6.72, 9.09], "O62": [5.58, 8.93, 0.88], "O63": [3.78, 5.03, 8.49], "O64": [10.69, 9.37, 1.88], "O65": [9.83, 6.63, 8.74], "O66": [9.94, 9.14, 7.24], "O67": [5.09, 0.41, 3.1], "O68": [5.96, 3.98, 10.24], "O69": [1.73, 2.61, 9.02], "O70": [7.2, 2.04, 3.66], "O71": [0.63, 9.15, 4.82], "O72": [3.06, 0.19, 4.79], "O73": [4.6, 7.49, 7.51], "O74": [3.69, 2.42, 2.53], "O75": [8.96, 9.92, 9.63], "O76": [0.31, 1.04, 0.32], "O77": [3.44, 9.02, 9.66], "O78": [9.87, 1.58, 8.32], "O79": [6.56, 5.89, 7.41], "O80": [1.49, 0.12, 8.21], "O81": [6.68, 6.2, 2.35], "O82": [2.82, 10.17, 1.64], "O83": [3.09, 4.43, 0.42], "O84": [3.17, 2.38, 6.88], "O85": [5.46, 9.03, 5.64], "O86": [3.96, 8.22, 3.06], "O87": [7.87, 7.94, 6.38], "O88": [8.11, 0.08, 1.75], "O89": [8.69, 4.37, 1.95], "O90": [10.12, 4.03, 10.1], "O91": [0.2, 6.18, 1.0], "O92": [7.58, 5.92, 10.23], "O93": [5.14, 6.53, 10.01], "O94": [4.21, 10.43, 7.67], "O95": [2.98, 7.2, 1.03], "O96": [8.94, 5.47, 6.64], "O97": [10.19, 4.22, 4.36], "O98": [4.72, 4.14, 5.0], "O99": [0.75, 4.2, 7.04], "O100": [7.59, 0.22, 7.0], "O101": [0.03, 6.78, 6.06], "O102": [9.26, 7.51, 3.5], "O103": [5.93, 3.94, 2.46], "O104": [5.82, 3.59, 7.51], "O105": [4.11, 2.1, 9.4], "O106": [0.99, 3.67, 2.22], "O107": [6.44, 8.82, 8.99], "O108": [2.01, 3.51, 4.68], "O109": [9.7, 2.19, 3.15], "Li110": [3.82, 8.8, 1.04]}}, "gap_in_hse06_ev": 5.31, "gap_in_r2scan_ev": 4.22, "levels": [{"charges": "0/−1", "above_valence_edge_in_hse06_ev": 1.32, "below_conduction_edge_in_hse06_ev": 4.0, "above_valence_edge_in_r2scan_ev": 0.2, "notes_on_hse06": ["Here the spin changes on the atoms beside the Li, and hardly on the Li itself."]}, {"charges": "−1/−2", "above_valence_edge_in_hse06_ev": 1.29, "below_conduction_edge_in_hse06_ev": 4.02, "above_valence_edge_in_r2scan_ev": 0.51, "notes_on_hse06": ["Here the spin changes on the atoms beside the Li, and hardly on the Li itself."]}, {"charges": "0/−2", "above_valence_edge_in_hse06_ev": 1.31, "below_conduction_edge_in_hse06_ev": 4.01, "above_valence_edge_in_r2scan_ev": 0.36}], "vertical_levels": [{"from_charge": "−1", "to_charge": "−2", "above_valence_edge_in_hse06_ev": 3.56, "below_conduction_edge_in_hse06_ev": 1.75}], "states_in_hse06": [{"charge": "0", "unpaired_electrons": 0, "carriers": "on or beside the defect", "lowest_of_the_charges_tried_at_fermi_levels": "below 1.31 eV", "formation_energy_in_r2scan_ev": 6.62, "bonds_of_the_added_Li": "O at 1.76, O at 1.79, O at 1.81, O at 1.97 Å", "new_bonds_between_anions": ["O62–O77 at 1.44 Å"], "other_minima": [{"uncorrected_energy_over_this_in_hse06_ev": 0.41, "unpaired_electrons": 2, "carriers": "some trapped elsewhere in the film"}, {"uncorrected_energy_over_this_in_hse06_ev": 0.57, "unpaired_electrons": 0}], "unpaired_electrons_tried_in_either_method": [0, 2], "starts": {"HSE06": 4, "r²SCAN": 19}, "largest_force_ev_per_angstrom": 0.024, "relaxed_positions_of_atoms_that_moved_over_0.15_angstrom": {"Al2": [6.68, 7.44, 10.21], "Al6": [9.01, 9.38, 1.04], "Al8": [1.65, 7.47, 5.25], "Al13": [9.51, 7.13, 6.91], "Al14": [5.07, 8.16, 4.23], "Al16": [10.66, 10.59, 9.3], "Al18": [2.67, 6.92, 2.73], "Al33": [6.08, 10.18, 1.96], "Al35": [1.06, 9.04, 7.8], "Al41": [7.52, 7.58, 2.65], "Al42": [0.16, 2.63, 9.66], "O44": [5.52, 1.41, 5.81], "O45": [1.27, 1.16, 3.18], "O46": [6.19, 8.69, 3.0], "O49": [2.71, 5.99, 5.85], "O50": [1.11, 6.95, 3.5], "O57": [0.62, 8.82, 9.54], "O58": [2.17, 8.15, 6.86], "O60": [7.89, 8.06, 0.96], "O62": [5.42, 9.05, 0.66], "O66": [10.16, 9.0, 7.05], "O71": [0.72, 9.11, 4.68], "O75": [9.02, 9.95, 9.82], "O77": [4.45, 9.63, 10.05], "O78": [9.88, 1.67, 8.51], "O80": [1.41, 0.25, 8.17], "O82": [2.71, 10.17, 1.86], "O86": [3.38, 7.94, 3.97], "O88": [7.9, -0.02, 1.87], "O91": [0.12, 6.3, 0.93], "O99": [0.66, 4.06, 7.06], "O100": [7.82, 0.23, 7.1], "O101": [0.13, 6.71, 5.91], "O102": [8.99, 7.85, 3.44], "O107": [6.6, 8.76, 8.88], "Li110": [3.46, 8.92, 0.89]}}, {"charge": "−1", "unpaired_electrons": 1, "carriers": "on or beside the defect", "formation_energy_in_r2scan_ev": 6.83, "correction_included_in_hse06_ev": 0.33, "bonds_of_the_added_Li": "O at 1.82, O at 1.82, O at 1.86, O at 2.02 Å", "atoms_with_most_spin": [{"atom": "O62", "spin": 0.77, "from_the_added_atom_angstrom": 2.0, "bonds": "Al at 1.82, Li at 2.02, Al at 2.04 Å"}, {"atom": "O46", "spin": 0.19, "from_the_added_atom_angstrom": 3.5, "bonds": "Al at 1.76, Al at 1.78, Al at 1.83 Å"}], "other_minima": [{"uncorrected_energy_over_this_in_hse06_ev": 0.07, "unpaired_electrons": 1, "carriers": "some trapped elsewhere in the film"}], "unpaired_electrons_tried_in_either_method": [1], "starts": {"HSE06": 3, "r²SCAN": 14}, "largest_force_ev_per_angstrom": 0.031, "relaxed_positions_of_atoms_that_moved_over_0.15_angstrom": {"Al14": [5.2, 8.22, 4.17], "Al23": [3.41, 6.3, 10.32], "O46": [6.42, 8.73, 3.01], "O50": [1.19, 7.03, 3.65], "O77": [3.47, 8.91, 9.51], "O86": [3.57, 8.1, 3.76], "O102": [9.08, 7.77, 3.59], "Li110": [3.63, 8.9, 0.87]}}, {"charge": "−2", "unpaired_electrons": 0, "lowest_of_the_charges_tried_at_fermi_levels": "above 1.31 eV", "formation_energy_in_r2scan_ev": 7.34, "correction_included_in_hse06_ev": 0.97, "bonds_of_the_added_Li": "O at 1.77, O at 1.80, O at 1.82 Å", "other_minima": [{"uncorrected_energy_over_this_in_hse06_ev": 0.17, "unpaired_electrons": 0}], "unpaired_electrons_tried_in_either_method": [0], "starts": {"HSE06": 3, "r²SCAN": 9}, "largest_force_ev_per_angstrom": 0.051, "relaxed_positions_of_atoms_that_moved_over_0.15_angstrom": {"Al2": [6.91, 7.31, 9.98], "Al7": [4.89, 8.87, 8.66], "Al8": [1.58, 7.57, 5.38], "Al14": [5.1, 8.26, 4.11], "Al18": [2.64, 6.98, 2.83], "Al20": [7.22, 10.24, 9.13], "Al22": [8.5, 9.57, 6.34], "Al23": [3.47, 6.48, 10.3], "Al28": [9.06, 5.08, 9.14], "Al30": [8.42, 0.89, 3.25], "Al33": [6.14, 10.32, 1.67], "Al41": [7.48, 7.66, 2.5], "Al43": [-0.18, 8.22, 3.45], "O46": [6.04, 8.69, 2.66], "O47": [6.1, 1.66, 1.15], "O50": [1.07, 7.01, 3.57], "O54": [8.28, 0.08, 4.8], "O55": [7.12, 1.57, 9.19], "O56": [8.26, 3.84, 8.31], "O60": [7.95, 8.04, 0.82], "O61": [2.06, 6.56, 9.1], "O62": [5.92, 9.86, -0.08], "O63": [3.84, 5.0, 8.33], "O67": [5.05, 0.52, 2.99], "O77": [3.44, 8.63, 9.54], "O82": [2.75, 10.25, 1.75], "O83": [3.18, 4.58, 0.4], "O86": [3.38, 8.02, 4.0], "O88": [7.95, -0.04, 1.87], "O92": [7.8, 5.78, 10.21], "O93": [5.27, 6.57, 9.95], "O95": [3.1, 7.26, 1.24], "O100": [7.54, 0.29, 7.21], "O102": [8.92, 7.93, 3.37], "O107": [6.69, 8.52, 8.65], "Li110": [3.57, 8.97, 0.84]}}]}